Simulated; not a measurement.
{"formula": "K2PbCr2O8", "space_group": "R-3m", "property": "electric field gradients and quadrupole couplings", "method": {"name": "r²SCAN", "program": "dft", "known_error": "In our tests on 74 crystals, 83 quadrupole couplings of various elements lay typically 10% from the measured ones, and within 25% four times in five, though small ones can be far off."}, "notes": ["The gradients are for atoms at rest. Vzz is the tensor's principal value of largest size. A coupling is the size of eQVzz/h, for the isotope's tabulated quadrupole moment Q (Stone, IAEA, INDC(NDS)-0833, 2021). A site's number counts its element's sites in the structure's order.", "Spin–orbit coupling is left out, which can move the gradients at and beside Pb. In our tests it moved some heavy elements' by next to nothing, and Bi's in Bi₂Se₃ by over half.", "We haven't compared a gradient at Pb with measurement, so the known error doesn't cover it.", "The remaining notes are on the crystal's structure and ground state.", "In a chromate or an alkali metal's vanadate, the gap in r²SCAN can be too wide, as four were by 15 to 23% in our tests.", "With spin–orbit coupling a gap in r²SCAN is usually too narrow, so it needn't be nearer the real one than the gap without."], "values": {"sites": {"K": {"Vzz_1e21_V_per_m2": -2.29, "asymmetry": 0.0, "Vzz_axis": "along c (towards a neighbouring O)", "isotope": "39K", "quadrupole_coupling_size_MHz": 3.34, "highest_NQR_line_MHz": 1.67}, "Pb": {"Vzz_1e21_V_per_m2": -24.0, "asymmetry": 0.0}, "Cr": {"Vzz_1e21_V_per_m2": 0.7, "asymmetry": 0.0, "isotope": "53Cr", "quadrupole_coupling_size_MHz": 2.55, "highest_NQR_line_MHz": 1.27}, "O1": {"Vzz_1e21_V_per_m2": 2.19, "asymmetry": 0.0, "isotope": "17O", "quadrupole_coupling_size_MHz": 1.36, "highest_NQR_line_MHz": 0.407}, "O2": {"Vzz_1e21_V_per_m2": 2.96, "asymmetry": 0.26, "isotope": "17O", "quadrupole_coupling_size_MHz": 1.83, "highest_NQR_line_MHz": 0.543}}}, "structure": {"cell": {"a": 5.693, "c": 20.885}, "sites": [["K", "6c", 0, 0, 0.1983], ["Pb", "3a", 0, 0, 0], ["Cr", "6c", 0, 0, 0.4006], ["O", "6c", 0, 0, 0.3231], ["O", "18h", 0.1584, 0.8416, 0.5739]], "relaxed_in": "r²SCAN", "starting_structure": "a calculated one from the Materials Cloud three-dimensional crystals database, as copied in the data set Massive Atomic Diversity"}, "ground_state": {"method": "r²SCAN", "program": "dft", "energy_above_hull_meV_per_atom": 0, "magnetic_order": "none"}, "run_times": {"this_property": ["r²SCAN single point with electric field gradients (13 atoms, 196 k-points): 10 s on 4 vCPUs (AMD EPYC)."]}}